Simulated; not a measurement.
{"formula": "Y2FeNi3Ge4", "space_group": "P-4m2", "property": "magnetocrystalline anisotropy and orbital moments", "method": {"name": "r²SCAN with spin–orbit coupling, in the projected form, by second variation, summed by tetrahedra", "program": "dft", "known_error": "On 20 ferromagnetic metals in our tests, given their measured structures and orders, it had the measured easy direction for 16 and the anisotropy constant within a factor of two for 10, but another order can reverse its sign. r²SCAN has no unique form for spins that can tilt. On 60 random magnets with small cells, in the DFT code but with smearing, older PAW data and coarser k-meshes, the spin–orbit part in its multicollinear form, which we trust less, differed from the projected form's by a median of 21%, and had the other sign for 6. In the projected form, second variation came within 10% of self-consistent runs for 56 of the 58 of those that had both."}, "notes": ["In the calculated order, spins are opposed in all of the Fe–Fe pairs at 4.04 Å and in none at 5.71 Å. The real crystal's pattern can be another.", "The anisotropy is for 0 K, and includes the dipolar energy. We haven't tested the orbital moments against measurements.", "The remaining notes are on the crystal's structure and ground state.", "r²SCAN puts the magnetic metals Cr, Fe and Co too low in energy beside many of their compounds, so one that has been made can seem unstable, most of all where that element is among its competing phases.", "r²SCAN can give a metal moments that are too large, or that the real one lacks, and can choose the wrong order."], "structure": {"cell": {"a": 4.037, "c": 9.815}, "sites": [["Y", "2g", 0, 0.5, 0.253], ["Fe", "1a", 0, 0, 0], ["Ni", "1b", 0.5, 0.5, 0], ["Ni", "2g", 0, 0.5, 0.6243], ["Ge", "1c", 0.5, 0.5, 0.5], ["Ge", "1d", 0, 0, 0.5], ["Ge", "2g", 0, 0.5, 0.8641]], "relaxed_in": "r²SCAN", "starting_structure": "a calculated one from the Alexandria database"}, "values": {"anisotropy_constant_MJ_per_m3": -0.38, "anisotropy_energy_meV_per_magnetic_atom": -0.38, "easy_plane_at_right_angles_to": "c", "direction_is_clear_of_the_k_point_error": true, "orbital_moments_μB": {"spins along c": {"Fe": 0.051}, "spins along a": {"Fe": 0.079}}}, "ground_state": {"method": "r²SCAN", "program": "dft", "energy_above_hull_meV_per_atom": 20, "magnetic_order": "antiferromagnetic"}, "notes_on_the_results": {"notes": ["Spin–orbit coupling is added to the collinear state by second variation. In r²SCAN the spin moments within atomic spheres are Fe ±2.68 μB.", "The spins lie in the plane at right angles to c. Along c they cost 0.381 meV per magnetic atom more, so K = −0.381 MJ/m³, to within about 0.007 from the k-points and how they are summed.", "In meV per magnetic atom, the energy along a less that along c is made of −0.40 from spin–orbit coupling in second variation with smearing, +0.01 from removing the smearing and +0.01 from the dipolar fields between the atoms (without a sample's shape). Half the change in each element's spin–orbit energy is Y −0.02, Fe −0.43, Ni +0.04, Ge +0.01. That splits what two elements cause together equally between them, and would add up to the first part if second order were exact.", "Orbital moments are means over a site's atoms, projected on orthogonalised (Löwdin) atomic orbitals, in second variation, and positive where parallel to the atom's spin.", "The dipolar part is summed over the spin density of the run without spin–orbit coupling. It leaves out each atom's field on itself, taking an atom to be all the points that lie nearest to it. With touching spheres as the atoms, it would be +0.007 meV per magnetic atom, in place of +0.009.", "In its projected form, r²SCAN sees the spin density only along the direction that is being tested, so a tilt of the spins away from that direction has no exchange field.", "The finest k-mesh has 1,024 points. The directions' energies are summed on it by tetrahedra, which have no smearing but converge more slowly with the k-mesh. The density, the spin and orbital moments and the elements' shares have a Gaussian smearing of 0.1 eV. The PAW data and the cutoff, of 561 eV, are the defaults of the DFT code."]}, "run_times": {"this_property": ["r²SCAN single point (20 atoms, 128 k-points, spin-polarised): 46 s on 8 vCPUs (Intel Xeon).", "NumPy and SciPy, dipolar sum over the spin density: 11 s on 8 vCPUs (Intel Xeon).", "r²SCAN single point with force-theorem magnetic anisotropy, continued from the converged state, 2 runs (20 atoms, 128 k-points, spin-polarised): 2.6 min and 7.7 min (1,024-point k-mesh for the non-self-consistent bands) on 8 vCPUs (Intel Xeon).", "Together these used 90 vCPU-minutes."]}}